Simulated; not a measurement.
{"formula": "NH4BH4", "space_group": "Pma2", "property": "electric field gradients and quadrupole couplings", "method": {"name": "r²SCAN+rVV10", "program": "dft", "known_error": "In our tests on 74 crystals, 83 quadrupole couplings of various elements lay typically 10% from the measured ones, and within 25% four times in five, though small ones can be far off."}, "notes": ["The gradients are for atoms at rest. Vzz is the tensor's principal value of largest size. A coupling is the size of eQVzz/h, for the isotope's tabulated quadrupole moment Q (Stone, IAEA, INDC(NDS)-0833, 2021). A site's number counts its element's sites in the structure's order.", "Our tests had no ²H, and no ¹⁴N in a molecule. Where water or a CH₃, NH₃ or NH₄ group turns, a measured coupling is an average, and can be far smaller.", "The remaining notes are on the crystal's structure and ground state.", "In a crystal of molecules, the gap in r²SCAN+rVV10 was typically 35 to 45% narrower than by G₀W₀ in our tests."], "caution": "Some of these results are doubtful; see the notes after them.", "values": {"sites": {"N": {"Vzz_1e21_V_per_m2": -0.197, "asymmetry": 0.94, "isotope": "14N", "quadrupole_coupling_size_MHz": 0.097, "highest_NQR_line_MHz": 0.096}, "H1": {"Vzz_1e21_V_per_m2": 1.76, "asymmetry": 0.02, "isotope": "2H", "quadrupole_coupling_size_MHz": 0.122, "highest_NQR_line_MHz": 0.092}, "H2": {"Vzz_1e21_V_per_m2": 1.75, "asymmetry": 0.01, "isotope": "2H", "quadrupole_coupling_size_MHz": 0.121, "highest_NQR_line_MHz": 0.091}, "H3": {"Vzz_1e21_V_per_m2": 3.01, "asymmetry": 0.0, "isotope": "2H", "quadrupole_coupling_size_MHz": 0.208, "highest_NQR_line_MHz": 0.156}, "H4": {"Vzz_1e21_V_per_m2": 2.86, "asymmetry": 0.01, "isotope": "2H", "quadrupole_coupling_size_MHz": 0.198, "highest_NQR_line_MHz": 0.149}, "H5": {"Vzz_1e21_V_per_m2": 1.89, "asymmetry": 0.06, "isotope": "2H", "quadrupole_coupling_size_MHz": 0.131, "highest_NQR_line_MHz": 0.1}, "B": {"Vzz_1e21_V_per_m2": 0.112, "asymmetry": 0.95, "Vzz_axis": "at 80° to the line to its nearest atom, an H", "isotope": "11B", "quadrupole_coupling_size_MHz": 0.11, "highest_NQR_line_MHz": 0.062}}}, "structure": {"cell": {"a": 8.289, "b": 4.041, "c": 3.99}, "sites": [["N", "2a", 0, 0, 0], ["H", "2c", 0.25, 0.1774, 0.4932], ["H", "2c", 0.25, 0.4888, 0.878], ["H", "4d", 0.0776, 0.1332, 0.1487], ["H", "4d", 0.0659, 0.8407, 0.8515], ["H", "4d", 0.1301, 0.6041, 0.4595], ["B", "2c", 0.25, 0.4704, 0.572]], "relaxed_in": "r²SCAN+rVV10", "starting_structure": "a calculated one from the Materials Project"}, "ground_state": {"method": "r²SCAN+rVV10", "program": "dft", "energy_above_hull_meV_per_atom": 67, "magnetic_order": "none"}, "notes_on_the_results": {"notes": ["By Löwdin's projections, B's p orbital along the axis of Vzz holds 0.96 electrons, and the two across it 0.96 each on average. These counts move charge from anions to cations, so they compare only between sites with like neighbours, and to about 0.03 electron. In our tests an imbalance of under 0.2 electron followed the gradient poorly.", "Where the asymmetry is near 1, Vzz's sign and axis say little."]}, "run_times": {"this_property": ["r²SCAN+rVV10 single point with electric field gradients (20 atoms, 294 k-points): 6 s on 16 vCPUs (Intel Xeon).", "r²SCAN+rVV10 single point (20 atoms, 294 k-points): 4 s on 16 vCPUs (AMD EPYC).", "Together these used 2.7 vCPU-minutes."]}}